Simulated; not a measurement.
{"material": "Li on BP(001)", "family": "semiconductors under one contact", "design": {"semiconductor": "BP", "face": "(001)", "contact": "Li"}, "name": "Li on BP(001)", "semiconductor": "BP", "semiconductor_face": "(001)", "contact": "Li", "contact_structure": "bcc", "contact_space_group": "Im-3m", "spin": "none, so any magnetic order is left out", "terminating_element": null, "segregated_element": null, "method": "Periodic cells of alternating semiconductor and contact, each with two interfaces and its own orientation of the contact, which takes the strain. The learned potential PET-MAD chose each cell's endings and arrangement. Our DFT code then relaxed all but the semiconductor's middle in r²SCAN (PAW, 480 eV). A barrier joins r²SCAN's Fermi level to the bulk's HSE06 band edges through the electrostatic potential in that middle, with spin–orbit coupling in the valence edge. It and the interface energy are means of the cell's two interfaces. The interface energy is against the bulk semiconductor and the strained contact, whose strain energy is the learned potential's, at the chemical potentials given, and against the pure element for any added atoms. A relaxation has settled once its forces are under 0.12 eV/Å and the next step promises under 0.03 eV, or once they are under 0.35 eV/Å and two steps have gained under 0.03 eV.", "check_against_measurements": {"summary": "The calculated electron barriers were compared with 84 published values, for cleanly laid metals and a few silicides on 16 semiconductors, and their difference between two semiconductors under one contact was 0.42 eV off (root mean square), or 0.38 eV without two partly finished cases. Diamond, SiC, GaN and ZnO were then set aside, as their barriers had been 0.6 to 1.2 eV off in separate checks of changing the contact, and on the other eleven it was 0.30 eV off, against 0.58 eV for predicting none, with barriers that were 0.16 eV too low on average, and nearly 0.4 eV on ZnS, ZnTe and CdTe. The difference between two contacts on one III–V crystal was worse than predicting none, and so was that between two nitrides or other such compounds on Si or Ge. On Ge, counting a later comparison, six of the seven contacts that were calculated under 0.35 eV measure 0.49 to 0.60. The ordered alloys, InAs, GaSb, AlSb, AlP, BP, BAs, BeTe, CdSe, the polar faces of CdS, compound contacts on any of these but Si and Ge, hole barriers, interface energies and the effect of changing the face are unchecked.", "properties": {"electron barrier": {"bar": "missed, with an error in a change of 0.42 eV, against a bar of 0.40 and 1.50 for predicting no change, once two partly finished cases are counted", "least_change_taken_as_resolved": "0.45 eV"}}, "failed": {"a barrier's change between two contacts on one III–V crystal": "an error in a change of 0.22 eV, against a bar of 0.40 and 0.17 for predicting no change", "a barrier's change between two nitrides or other such compounds on Si or Ge": "an error in a change of 0.36 eV, against a bar of 0.40 and 0.26 for predicting no change"}}, "notes": ["every interface is clean and at 0 K; the search lets the outer 3 to 4 Å of each crystal mix, which for a reactive metal can take up most or all of the contact, as that may be only 11 Å thick", "the search is short and can miss the lowest arrangement, and the barriers have no image lowering or band bending", "the k-mesh is shifted to leave out the zone's centre, so states at a band's very edge aren't sampled; a negative barrier means that the Fermi level lies in the band, and its size is rough", "VASP supplied the band edges' small steps from the k-mesh to the true extrema, and the spin–orbit shift"], "caution": "Some of these results are doubtful; see the notes after them.", "electron_barrier_eV": 0.72, "hole_barrier_eV": 1.23, "hse06_band_gap_eV": 1.95, "interface_energy_J_per_m2": -0.59, "values_are": "means over the cells", "cells_without_a_result": 0, "barrier_standard_error_eV": 0.14, "barrier_standard_error_is": "from these cells' scatter", "chemical_potentials_against_the_elements_eV": {"B": -0.48, "P": -0.48, "Li": 0.0}, "cells": [{"contact_face": "(211)", "contact_strains_percent": [6.5, -2.2], "area_angstrom2": 61.6, "formula": "B54Li34P64", "electron_barrier_eV": 0.58, "hole_barrier_eV": 1.37, "interface_energy_J_per_m2": -0.6, "k_mesh": [4, 4, 1], "largest_force_eV_per_angstrom": 0.119, "relaxation_settled": true, "thickest_mixed_layer_angstrom": 3.3, "contact_atoms": 34, "contact_atoms_over_3.6_angstrom_from_the_semiconductors": 8, "structure_from_the_learned_potential": {"lattice_angstrom": [[6.409, 0.0, 0.0], [0.0, 9.614, 0.0], [2.179, -4.233, 33.126]], "species": ["Li", "Li", "Li", "P", "Li", "Li", "Li", "Li", "P", "Li", "Li", "Li", "Li", "Li", "P", "P", "P", "P", "P", "P", "B", "B", "B", "B", "B", "B", "P", "P", "P", "P", "P", "P", "B", "B", "B", "B", "B", "B", "P", "P", "P", "P", "P", "P", "B", "B", "B", "B", "B", "B", "P", "P", "P", "P", "P", "P", "B", "B", "B", "B", "B", "B", "P", "P", "P", "P", "P", "P", "B", "B", "B", "B", "B", "B", "P", "P", "P", "P", "P", "P", "B", "B", "B", "B", "B", "B", "P", "P", "P", "P", "P", "P", "B", "B", "B", "B", "B", "B", "P", "P", "P", "P", "P", "P", "B", "B", "B", "B", "B", "B", "P", "P", "P", "P", "P", "P", "B", "B", "B", "B", "B", "B", "P", "P", "P", "P", "P", "P", "Li", "Li", "Li", "Li", "Li", "Li", "P", "P", "Li", "Li", "Li", "Li", "Li", "Li", "Li", "Li", "Li", "Li", "Li", "Li", "Li", "Li", "Li", "Li"], "cartesian_positions_angstrom": [[5.877, 5.399, -14.577], [3.024, 5.787, -14.346], [3.019, 9.485, -14.339], [4.866, 7.675, -14.33], [6.0, 0.236, -13.801], [4.777, 3.107, -12.893], [1.593, 2.613, -12.782], [0.215, 7.594, -12.492], [1.611, 0.05, -12.302], [3.733, 8.118, -12.214], [6.424, 5.035, -11.032], [3.211, 5.083, -11.048], [-0.008, 1.405, -10.901], [3.255, 1.385, -10.949], [4.809, 3.234, -10.393], [1.615, 3.268, -10.36], [1.596, 6.814, -10.172], [4.811, 9.143, -10.179], [1.608, 9.077, -10.148], [4.814, 6.852, -10.169], [3.212, 3.224, -9.191], [0.004, 3.227, -9.196], [6.405, 9.502, -9.051], [3.219, 9.502, -9.046], [6.41, 6.504, -9.018], [3.21, 6.501, -9.028], [0.005, 1.598, -8.025], [3.206, 1.597, -8.025], [3.214, 4.815, -7.999], [6.405, 4.816, -7.998], [0.008, 8.009, -7.802], [3.2, 8.006, -7.805], [4.809, 1.591, -6.864], [1.606, 1.594, -6.86], [1.605, 4.813, -6.847], [4.808, 4.818, -6.84], [4.808, 8.018, -6.719], [1.604, 8.011, -6.709], [1.604, 3.202, -5.71], [1.603, 6.385, -5.646], [1.603, 0.026, -5.653], [4.808, 3.202, -5.711], [4.808, 6.391, -5.649], [4.807, 0.027, -5.654], [3.206, 0.015, -4.525], [3.206, 3.202, -4.557], [3.206, 6.398, -4.522], [6.41, 0.014, -4.525], [6.41, 3.203, -4.556], [6.41, 6.398, -4.521], [3.205, 1.602, -3.399], [3.205, 4.807, -3.399], [3.205, 8.012, -3.399], [6.409, 1.602, -3.399], [6.409, 4.807, -3.399], [6.409, 8.012, -3.399], [4.807, 8.012, -2.266], [4.807, 1.602, -2.266], [4.807, 4.807, -2.266], [1.602, 8.012, -2.266], [1.602, 1.602, -2.266], [1.602, 4.807, -2.266], [4.807, 9.614, -1.133], [4.807, 3.205, -1.133], [4.807, 6.409, -1.133], [1.602, 9.614, -1.133], [1.602, 3.205, -1.133], [1.602, 6.409, -1.133], [0.0, 6.409, 0.0], [0.0, 0.0, 0.0], [0.0, 3.205, 0.0], [3.205, 6.409, 0.0], [3.205, 0.0, 0.0], [3.205, 3.205, 0.0], [0.0, 8.012, 1.133], [0.0, 1.602, 1.133], [0.0, 4.807, 1.133], [3.205, 8.012, 1.133], [3.205, 1.602, 1.133], [3.205, 4.807, 1.133], [1.602, 4.807, 2.266], [1.602, 8.012, 2.266], [1.602, 1.602, 2.266], [4.807, 4.807, 2.266], [4.807, 8.012, 2.266], [4.807, 1.602, 2.266], [1.602, 6.409, 3.399], [1.602, 0.0, 3.399], [1.602, 3.205, 3.399], [4.807, 6.409, 3.399], [4.807, 0.0, 3.399], [4.807, 3.205, 3.399], [3.204, 3.205, 4.53], [3.204, 6.407, 4.536], [3.205, 0.002, 4.536], [0.0, 3.204, 4.53], [-0.0, 6.407, 4.536], [-0.0, 0.002, 4.535], [3.203, 4.8, 5.668], [3.204, 8.011, 5.671], [3.203, 1.608, 5.668], [-0.001, 4.799, 5.667], [-0.002, 8.011, 5.67], [-0.001, 1.608, 5.667], [1.601, 4.793, 6.802], [4.806, 4.792, 6.801], [4.806, 1.616, 6.801], [1.601, 1.615, 6.802], [1.6, 8.011, 6.81], [4.806, 8.011, 6.811], [4.806, 6.386, 7.926], [4.805, 0.021, 7.926], [1.599, 0.017, 7.927], [1.6, 6.39, 7.926], [1.599, 3.203, 7.954], [4.804, 3.204, 7.957], [6.407, 6.353, 9.086], [3.204, 6.354, 9.077], [6.406, 0.056, 9.084], [3.203, 0.054, 9.082], [3.199, 3.205, 9.113], [6.407, 3.205, 9.112], [6.39, 8.012, 10.117], [3.218, 8.005, 10.109], [3.196, 1.615, 10.285], [6.412, 4.787, 10.286], [3.193, 4.796, 10.28], [6.411, 1.621, 10.285], [1.604, 9.533, 11.039], [4.8, 9.562, 11.076], [1.583, 6.48, 11.08], [4.823, 6.451, 11.101], [4.792, 3.219, 11.375], [1.604, 3.216, 11.422], [0.016, 8.038, 12.285], [3.23, 7.996, 12.274], [6.38, 1.033, 12.913], [3.134, 0.941, 12.957], [3.147, 5.472, 12.931], [6.368, 5.511, 13.164], [1.68, 8.01, 14.174], [1.682, 3.259, 14.544], [4.862, 8.188, 14.164], [4.664, 3.203, 14.414], [0.667, 5.792, 16.196], [0.529, 0.733, 15.761], [3.858, 5.821, 15.841], [3.709, 0.858, 15.966], [5.826, 3.282, 16.761], [5.661, 8.256, 17.437], [2.617, 3.507, 17.35], [2.426, 8.116, 17.404]]}, "structure_relaxed_in_r2scan": {"lattice_angstrom": [[6.409, 0.0, 0.0], [0.0, 9.614, 0.0], [2.133, -4.273, 33.185]], "species": ["Li", "Li", "Li", "P", "Li", "Li", "Li", "Li", "P", "Li", "Li", "Li", "Li", "Li", "P", "P", "P", "P", "P", "P", "B", "B", "B", "B", "B", "B", "P", "P", "P", "P", "P", "P", "B", "B", "B", "B", "B", "B", "P", "P", "P", "P", "P", "P", "B", "B", "B", "B", "B", "B", "P", "P", "P", "P", "P", "P", "B", "B", "B", "B", "B", "B", "P", "P", "P", "P", "P", "P", "B", "B", "B", "B", "B", "B", "P", "P", "P", "P", "P", "P", "B", "B", "B", "B", "B", "B", "P", "P", "P", "P", "P", "P", "B", "B", "B", "B", "B", "B", "P", "P", "P", "P", "P", "P", "B", "B", "B", "B", "B", "B", "P", "P", "P", "P", "P", "P", "B", "B", "B", "B", "B", "B", "P", "P", "P", "P", "P", "P", "Li", "Li", "Li", "Li", "Li", "Li", "P", "P", "Li", "Li", "Li", "Li", "Li", "Li", "Li", "Li", "Li", "Li", "Li", "Li", "Li", "Li", "Li", "Li"], "cartesian_positions_angstrom": [[5.908, 5.4, -14.633], [3.075, 5.772, -14.407], [3.097, 9.518, -14.398], [4.894, 7.63, -14.265], [6.04, 0.248, -13.907], [4.792, 3.133, -12.947], [1.607, 2.669, -12.923], [0.317, 7.552, -12.601], [1.626, 0.02, -12.304], [3.748, 8.112, -12.229], [6.426, 4.996, -11.162], [3.181, 5.041, -11.176], [-0.014, 1.403, -10.994], [3.254, 1.394, -11.03], [4.802, 3.237, -10.372], [1.608, 3.259, -10.341], [1.585, 6.791, -10.164], [4.802, 9.16, -10.167], [1.604, 9.098, -10.151], [4.802, 6.821, -10.156], [3.206, 3.22, -9.166], [-0.002, 3.22, -9.173], [6.398, 9.512, -9.053], [3.214, 9.514, -9.041], [6.403, 6.498, -9.022], [3.197, 6.496, -9.03], [-0.004, 1.596, -8.013], [3.203, 1.598, -8.009], [3.207, 4.814, -7.988], [6.397, 4.813, -7.988], [0.003, 8.011, -7.814], [3.194, 8.009, -7.815], [4.804, 1.588, -6.852], [1.6, 1.59, -6.855], [1.598, 4.82, -6.842], [4.803, 4.822, -6.832], [4.804, 8.017, -6.722], [1.599, 8.009, -6.711], [1.599, 3.204, -5.709], [1.598, 6.386, -5.645], [1.6, 0.024, -5.652], [4.804, 3.203, -5.707], [4.805, 6.391, -5.648], [4.804, 0.024, -5.653], [3.202, 0.013, -4.523], [3.202, 3.202, -4.556], [3.202, 6.399, -4.52], [6.407, 0.012, -4.523], [6.407, 3.203, -4.555], [6.407, 6.399, -4.519], [3.205, 1.602, -3.399], [3.205, 4.807, -3.399], [3.205, 8.012, -3.399], [6.409, 1.602, -3.399], [6.409, 4.807, -3.399], [6.409, 8.012, -3.399], [4.807, 8.012, -2.266], [4.807, 1.602, -2.266], [4.807, 4.807, -2.266], [1.602, 8.012, -2.266], [1.602, 1.602, -2.266], [1.602, 4.807, -2.266], [4.807, 9.614, -1.133], [4.807, 3.205, -1.133], [4.807, 6.409, -1.133], [1.602, 9.614, -1.133], [1.602, 3.205, -1.133], [1.602, 6.409, -1.133], [0.0, 6.409, 0.0], [0.0, 0.0, 0.0], [0.0, 3.205, 0.0], [3.205, 6.409, 0.0], [3.205, 0.0, 0.0], [3.205, 3.205, 0.0], [0.0, 8.012, 1.133], [0.0, 1.602, 1.133], [0.0, 4.807, 1.133], [3.205, 8.012, 1.133], [3.205, 1.602, 1.133], [3.205, 4.807, 1.133], [1.602, 4.807, 2.266], [1.602, 8.012, 2.266], [1.602, 1.602, 2.266], [4.807, 4.807, 2.266], [4.807, 8.012, 2.266], [4.807, 1.602, 2.266], [1.602, 6.409, 3.399], [1.602, 0.0, 3.399], [1.602, 3.205, 3.399], [4.807, 6.409, 3.399], [4.807, 0.0, 3.399], [4.807, 3.205, 3.399], [3.205, 3.204, 4.53], [3.204, 6.408, 4.536], [3.205, 0.002, 4.537], [0.0, 3.204, 4.528], [0.0, 6.408, 4.535], [-0.0, 0.002, 4.535], [3.206, 4.802, 5.664], [3.206, 8.012, 5.675], [3.206, 1.607, 5.666], [0.002, 4.801, 5.662], [0.001, 8.012, 5.671], [0.001, 1.608, 5.665], [1.603, 4.792, 6.797], [4.81, 4.793, 6.796], [4.808, 1.621, 6.799], [1.603, 1.619, 6.799], [1.6, 8.011, 6.812], [4.811, 8.012, 6.812], [4.813, 6.388, 7.925], [4.812, 0.024, 7.921], [1.603, 0.022, 7.924], [1.603, 6.388, 7.926], [1.604, 3.206, 7.957], [4.808, 3.208, 7.957], [6.413, 6.34, 9.086], [3.208, 6.342, 9.069], [6.412, 0.072, 9.081], [3.209, 0.069, 9.068], [3.205, 3.207, 9.106], [6.411, 3.205, 9.103], [6.398, 8.017, 10.11], [3.213, 8.01, 10.09], [3.21, 1.62, 10.283], [6.412, 4.778, 10.29], [3.202, 4.798, 10.284], [6.405, 1.632, 10.295], [1.609, 9.621, 11.098], [4.802, 9.625, 11.11], [1.581, 6.402, 11.127], [4.832, 6.385, 11.146], [4.779, 3.233, 11.456], [1.625, 3.215, 11.444], [0.011, 8.044, 12.233], [3.23, 7.995, 12.205], [6.369, 1.114, 12.967], [3.163, 1.0, 13.001], [3.181, 5.451, 13.014], [6.356, 5.456, 13.284], [1.709, 8.005, 14.239], [1.72, 3.233, 14.56], [4.865, 8.142, 14.254], [4.618, 3.224, 14.489], [0.681, 5.895, 16.167], [0.509, 0.668, 15.731], [3.874, 5.814, 15.872], [3.699, 0.838, 15.934], [5.919, 3.307, 16.817], [5.577, 8.215, 17.49], [2.572, 3.537, 17.393], [2.432, 8.092, 17.449]]}}, {"contact_face": "(100)", "contact_strains_percent": [3.1, 3.1], "area_angstrom2": 51.3, "formula": "B46Li30P53", "electron_barrier_eV": 0.86, "hole_barrier_eV": 1.09, "interface_energy_J_per_m2": -0.59, "rough_electron_barriers_at_the_semiconductors_upper_and_lower_faces_from_the_field_in_its_middle_eV": [0.7, 1.01], "k_mesh": [4, 4, 1], "largest_force_eV_per_angstrom": 0.048, "relaxation_settled": true, "thickest_mixed_layer_angstrom": 2.9, "contact_atoms": 30, "contact_atoms_over_3.6_angstrom_from_the_semiconductors": 7, "structure_from_the_learned_potential": {"lattice_angstrom": [[3.205, 6.409, 0.0], [-6.409, 3.205, 0.0], [-0.309, -1.941, 34.294]], "species": ["Li", "Li", "Li", "P", "Li", "P", "Li", "Li", "Li", "Li", "P", "P", "P", "P", "B", "B", "B", "B", "B", "B", "P", "P", "P", "P", "P", "B", "B", "B", "B", "B", "P", "P", "P", "P", "P", "B", "B", "B", "B", "B", "P", "P", "P", "P", "P", "B", "B", "B", "B", "B", "P", "P", "P", "P", "P", "B", "B", "B", "B", "B", "P", "P", "P", "P", "P", "B", "B", "B", "B", "B", "P", "P", "P", "P", "P", "B", "B", "B", "B", "B", "P", "P", "P", "P", "P", "B", "B", "B", "B", "B", "P", "P", "P", "P", "P", "B", "B", "B", "B", "B", "P", "P", "P", "P", "P", "Li", "Li", "Li", "Li", "Li", "Li", "P", "P", "Li", "Li", "Li", "Li", "Li", "Li", "Li", "Li", "Li", "Li", "Li", "Li", "Li", "Li", "Li", "Li"], "cartesian_positions_angstrom": [[0.197, 4.292, -13.307], [-4.158, 3.43, -12.618], [-2.0, 5.853, -12.573], [-4.385, 6.1, -12.491], [0.864, 7.446, -12.498], [-1.68, 3.374, -12.075], [-3.698, 8.372, -11.473], [0.106, 1.791, -11.311], [-0.16, 4.912, -10.71], [-3.152, 4.693, -10.66], [1.622, 3.361, -10.254], [-4.804, 2.793, -10.198], [-1.586, 6.89, -10.199], [1.572, 6.92, -10.142], [-1.628, 2.714, -10.076], [-0.1, 3.104, -9.188], [-3.104, 3.07, -9.108], [-3.196, 6.476, -9.09], [3.201, 6.401, -9.063], [-0.015, 6.527, -9.028], [-0.031, 4.795, -8.027], [-3.172, 4.779, -8.018], [0.054, 1.596, -7.939], [-3.258, 8.029, -7.902], [-3.196, 1.621, -7.829], [-1.6, 4.799, -6.842], [-4.77, 4.81, -6.825], [1.559, 4.802, -6.812], [-1.564, 1.597, -6.775], [-1.628, 8.027, -6.77], [-4.806, 3.22, -5.66], [1.604, 3.201, -5.679], [1.597, 6.4, -5.662], [-1.585, 3.21, -5.67], [-1.61, 6.402, -5.678], [-0.007, 6.409, -4.534], [-3.196, 3.207, -4.535], [-3.206, 6.408, -4.536], [-0.002, 0.0, -4.529], [0.008, 3.205, -4.533], [-3.205, 1.602, -3.399], [-3.205, 4.807, -3.399], [-3.205, 8.012, -3.399], [0.0, 1.602, -3.399], [0.0, 4.807, -3.399], [1.602, 4.807, -2.266], [-1.602, 1.602, -2.266], [-1.602, 4.807, -2.266], [-1.602, 8.012, -2.266], [-4.807, 4.807, -2.266], [1.602, 6.409, -1.133], [-1.602, 3.205, -1.133], [-1.602, 6.409, -1.133], [-4.807, 3.205, -1.133], [1.602, 3.205, -1.133], [-3.205, 6.409, 0.0], [0.0, 0.0, 0.0], [0.0, 3.205, 0.0], [0.0, 6.409, 0.0], [-3.205, 3.205, 0.0], [-3.205, 8.012, 1.133], [0.0, 1.602, 1.133], [0.0, 4.807, 1.133], [-3.205, 1.602, 1.133], [-3.205, 4.807, 1.133], [-1.602, 4.807, 2.266], [-1.602, 8.012, 2.266], [-4.807, 4.807, 2.266], [1.602, 4.807, 2.266], [-1.602, 1.602, 2.266], [-1.602, 6.409, 3.399], [-4.807, 3.205, 3.399], [1.602, 3.205, 3.399], [1.602, 6.409, 3.399], [-1.602, 3.205, 3.399], [-0.001, 3.209, 4.533], [0.001, 6.406, 4.532], [-3.204, 3.199, 4.537], [-3.205, 6.411, 4.529], [0.0, 0.009, 4.535], [-0.003, 4.808, 5.671], [-3.195, 1.588, 5.675], [-3.198, 4.806, 5.663], [-3.215, 8.015, 5.659], [-0.012, 1.617, 5.676], [-1.61, 7.975, 6.773], [-4.804, 4.847, 6.78], [1.597, 4.85, 6.806], [-1.601, 4.766, 6.813], [-1.602, 1.601, 6.851], [-4.81, 3.2, 7.822], [1.602, 3.28, 7.923], [-1.605, 6.35, 7.922], [1.601, 6.424, 8.024], [-1.604, 3.182, 8.018], [-3.308, 3.183, 9.037], [-3.202, 6.429, 9.048], [-6.301, 3.212, 9.056], [0.049, 3.238, 9.137], [-0.064, 6.388, 9.146], [-3.637, 4.8, 10.13], [0.436, 1.606, 10.204], [-0.423, 8.024, 10.228], [-2.758, 8.02, 10.207], [-0.069, 4.804, 10.377], [1.747, 6.488, 10.962], [-2.041, 3.289, 11.456], [-4.521, 6.904, 11.506], [-2.047, 5.956, 11.648], [-4.581, 4.209, 12.38], [-0.067, 4.73, 12.938], [-2.336, 4.679, 13.812], [-4.214, 6.124, 13.916], [-3.943, 3.544, 15.127], [-0.044, 1.989, 14.672], [-1.922, 7.014, 14.558], [2.128, 5.278, 14.779], [-2.842, 9.464, 16.954], [0.621, 7.486, 16.56], [-4.129, 6.086, 16.426], [-1.149, 4.592, 16.048], [1.374, 5.054, 18.221], [-1.894, 7.18, 18.179], [-0.235, 2.319, 17.982], [-3.567, 3.594, 18.305], [-1.107, 4.78, 19.207], [-4.052, 6.015, 19.967], [0.733, 7.651, 19.81], [-3.056, 9.447, 20.165]]}, "structure_relaxed_in_r2scan": {"lattice_angstrom": [[3.205, 6.409, 0.0], [-6.409, 3.205, 0.0], [-0.402, -1.936, 34.468]], "species": ["Li", "Li", "Li", "P", "Li", "P", "Li", "Li", "Li", "Li", "P", "P", "P", "P", "B", "B", "B", "B", "B", "B", "P", "P", "P", "P", "P", "B", "B", "B", "B", "B", "P", "P", "P", "P", "P", "B", "B", "B", "B", "B", "P", "P", "P", "P", "P", "B", "B", "B", "B", "B", "P", "P", "P", "P", "P", "B", "B", "B", "B", "B", "P", "P", "P", "P", "P", "B", "B", "B", "B", "B", "P", "P", "P", "P", "P", "B", "B", "B", "B", "B", "P", "P", "P", "P", "P", "B", "B", "B", "B", "B", "P", "P", "P", "P", "P", "B", "B", "B", "B", "B", "P", "P", "P", "P", "P", "Li", "Li", "Li", "Li", "Li", "Li", "P", "P", "Li", "Li", "Li", "Li", "Li", "Li", "Li", "Li", "Li", "Li", "Li", "Li", "Li", "Li", "Li", "Li"], "cartesian_positions_angstrom": [[0.179, 4.265, -13.329], [-4.173, 3.43, -12.627], [-2.012, 5.848, -12.598], [-4.396, 6.119, -12.446], [0.828, 7.452, -12.511], [-1.718, 3.367, -12.082], [-3.726, 8.386, -11.521], [0.077, 1.807, -11.384], [-0.206, 4.849, -10.689], [-3.157, 4.682, -10.646], [1.631, 3.375, -10.214], [-4.811, 2.798, -10.178], [-1.59, 6.877, -10.187], [1.577, 6.928, -10.129], [-1.627, 2.721, -10.051], [-0.094, 3.113, -9.172], [-3.101, 3.076, -9.098], [-3.186, 6.465, -9.069], [3.195, 6.4, -9.06], [-0.014, 6.518, -9.028], [-0.027, 4.795, -8.009], [-3.174, 4.773, -7.995], [0.05, 1.598, -7.936], [-3.252, 8.03, -7.899], [-3.204, 1.619, -7.832], [-1.598, 4.8, -6.832], [-4.774, 4.809, -6.818], [1.563, 4.806, -6.81], [-1.57, 1.595, -6.776], [-1.626, 8.025, -6.765], [-4.804, 3.218, -5.657], [1.602, 3.204, -5.677], [1.596, 6.403, -5.66], [-1.585, 3.208, -5.669], [-1.613, 6.401, -5.672], [-0.007, 6.409, -4.533], [-3.197, 3.206, -4.533], [-3.21, 6.408, -4.535], [-0.001, 0.001, -4.529], [0.006, 3.204, -4.532], [-3.205, 1.602, -3.399], [-3.205, 4.807, -3.399], [-3.205, 8.012, -3.399], [0.0, 1.602, -3.399], [0.0, 4.807, -3.399], [1.602, 4.807, -2.266], [-1.602, 1.602, -2.266], [-1.602, 4.807, -2.266], [-1.602, 8.012, -2.266], [-4.807, 4.807, -2.266], [1.602, 6.409, -1.133], [-1.602, 3.205, -1.133], [-1.602, 6.409, -1.133], [-4.807, 3.205, -1.133], [1.602, 3.205, -1.133], [-3.205, 6.409, 0.0], [0.0, 0.0, 0.0], [0.0, 3.205, 0.0], [0.0, 6.409, 0.0], [-3.205, 3.205, 0.0], [-3.205, 8.012, 1.133], [0.0, 1.602, 1.133], [0.0, 4.807, 1.133], [-3.205, 1.602, 1.133], [-3.205, 4.807, 1.133], [-1.602, 4.807, 2.266], [-1.602, 8.012, 2.266], [-4.807, 4.807, 2.266], [1.602, 4.807, 2.266], [-1.602, 1.602, 2.266], [-1.602, 6.409, 3.399], [-4.807, 3.205, 3.399], [1.602, 3.205, 3.399], [1.602, 6.409, 3.399], [-1.602, 3.205, 3.399], [-0.001, 3.211, 4.532], [0.0, 6.406, 4.532], [-3.204, 3.198, 4.535], [-3.206, 6.409, 4.528], [-0.0, 0.009, 4.534], [-0.002, 4.81, 5.669], [-3.196, 1.589, 5.672], [-3.201, 4.805, 5.658], [-3.212, 8.015, 5.653], [-0.009, 1.619, 5.672], [-1.609, 7.978, 6.77], [-4.806, 4.846, 6.777], [1.602, 4.847, 6.8], [-1.605, 4.773, 6.804], [-1.602, 1.604, 6.842], [-4.809, 3.203, 7.82], [1.6, 3.277, 7.916], [-1.605, 6.353, 7.914], [1.605, 6.423, 8.001], [-1.608, 3.191, 8.001], [-3.307, 3.192, 9.03], [-3.205, 6.429, 9.041], [-6.305, 3.211, 9.043], [0.044, 3.246, 9.126], [-0.054, 6.385, 9.127], [-3.634, 4.81, 10.127], [0.413, 1.611, 10.179], [-0.399, 8.026, 10.197], [-2.764, 8.019, 10.181], [-0.058, 4.81, 10.361], [1.743, 6.518, 11.051], [-2.071, 3.303, 11.55], [-4.491, 6.983, 11.567], [-2.024, 5.953, 11.678], [-4.661, 4.268, 12.438], [-0.036, 4.816, 13.07], [-2.388, 4.698, 13.786], [-4.21, 6.185, 13.919], [-3.825, 3.369, 15.078], [-0.009, 1.979, 14.746], [-1.885, 6.966, 14.595], [2.245, 5.331, 14.744], [-2.755, 9.485, 16.91], [0.622, 7.383, 16.492], [-4.174, 6.077, 16.377], [-1.181, 4.587, 16.05], [1.412, 5.026, 18.299], [-1.916, 7.179, 18.257], [-0.312, 2.315, 18.028], [-3.463, 3.555, 18.274], [-1.106, 4.796, 19.361], [-4.062, 5.886, 20.133], [0.651, 7.605, 19.972], [-2.954, 9.454, 20.197]]}}], "notes_on_the_results": {"notes": ["in cells 1 and 2 the two interfaces together are rich in the semiconductor's anions, as the search could choose among a face's endings and add atoms; a real contact with fewer to draw on could have another barrier", "the chemical potentials given are in the middle of the range that the two crystals allow; the search could add or remove atoms at those, as if from a reservoir, and the interface energy includes what that gained; had the two crystals been their only source, with pure elements left over, the same cells would give about 0.0 J/m², or less if those elements reacted in turn", "in all of its cells the two crystals have mixed, so the interface isn't abrupt: the barrier there is that of the mixed layer found, and not of the contact's own crystal and face, and the interface energy includes the heat of that reaction, as far as this thin cell and short search let it go"]}, "run_times": ["structure search with the learned potential PET-MAD, 2 runs (129 to 152 atoms): 627 to 809 s each on 16 vCPUs (AMD EPYC, Intel Xeon).", "r²SCAN relaxation in our DFT code, 2 runs (129 to 152 atoms): 51 to 60 s each on 16 vCPUs (AMD EPYC).", "r²SCAN single point in our DFT code (152 atoms): 299 s on 16 vCPUs (Intel Xeon).", "r²SCAN single point in our DFT code (129 atoms): 55 s on 16 vCPUs (AMD EPYC)."]}